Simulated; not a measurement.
{"formula": "Ba3CeMnS6", "space_group": "R-3c", "property": "Bader charges", "method": {"name": "r²SCAN+rVV10, with Bader's analysis of the density", "program": "our DFT code", "known_error": "In our tests on over 100 crystals, our DFT code's and VASP's mean charges of an element differed by 0.01 e in the median, and by about 0.3 e at most, in perchlorates, where our DFT code's match a calculation with all the electrons."}, "notes": ["A Bader charge is not an oxidation state: in a salt it's usually smaller, and in an alloy it also counts how the atoms share the space.", "Our own script averages the atoms' charges, and gives any maximum of the density on a bond between two like atoms of a non-metal or metalloid to those atoms.", "The remaining notes are on the crystal's structure and ground state.", "r²SCAN leaves the 4f electron of trivalent Ce at the Fermi level, which can make an insulator a metal. A partly filled 4f shell has several states in r²SCAN, and a calculation can end in one that is up to 0.1 eV per atom above the lowest.", "Beside the open 4f shell of trivalent Ce, Eu or Yb, the gap in r²SCAN+rVV10 usually opens at the 4f levels, and was 4 to 8 times too narrow in our tests on five oxides.", "r²SCAN+rVV10 can choose the wrong magnetic order, or give one to a crystal that really has none."], "caution": "The crystal's structure or ground state is in some doubt; see the notes after the results.", "values": {"mean_charges_e": {"Ba": 1.48, "Ce": 1.91, "Mn": 1.26, "S": -1.27}, "mean_basin_volumes_Å3": {"Ba": 26.1, "Ce": 19.7, "Mn": 11.1, "S": 29.5}}, "structure": {"cell": {"a": 12.027, "c": 13.704}, "sites": [["Ba", "18e", 0.3792, 0, 0.25], ["Ce", "6a", 0, 0, 0.25], ["Mn", "6b", 0, 0, 0], ["S", "36f", 0.0257, 0.1806, 0.3847]], "relaxed_in": "r²SCAN+rVV10", "starting_structure": "a guess, made by putting other elements into another crystal's structure, and relaxing or resizing it with learned potentials"}, "ground_state": {"method": "r²SCAN+rVV10", "program": "our DFT code", "energy_above_hull_meV_per_atom": 0, "magnetic_order": "ferromagnetic", "kind_of_order_is_decided_in_this_method": false}, "notes_on_the_results": {"notes": ["The remaining notes are on the crystal's structure and ground state.", "The magnetic order is undecided, since the lowest states are too close to rank with confidence."]}, "run_times": {"this_property": ["Our DFT code, r²SCAN+rVV10 single point with Bader charges (22 atoms, 160 k-points, spin-polarised): 81 s on 16 vCPUs (AMD EPYC)."]}}